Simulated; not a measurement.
{"formula": "TlCaFeCl5", "space_group": "C2/c", "property": "magnetic ground state among collinear orders", "method": {"name": "r²SCAN+U+rVV10 (U = 2.5 eV on Fe)", "program": "dft", "known_error": "On oxides and halides with a U in our tests, it told rightly whether a magnet has a net moment or is an antiferromagnet in 158 of 184, missed measured ordered moments by 0.3 μB on average, and gave an order to 10 of 11 that really have none. Its competing phases and elements may have used any of our builds. Put on one zero, their energies agreed within 0.13 meV per atom in nine of ten, but about one magnetic run in fifty ended in another state."}, "notes": ["The moments are spins alone, and a site's is that within a sphere whose radius is about 0.4 of its atom's shortest bond.", "A label such as Cl2 counts that element's sites, in the structure's order.", "The values with spin–orbit coupling rest on a further run, with no atom moved and the spins started along c. All the others leave it out.", "In our tests on five chlorides and bromides, the gap in r²SCAN with a U was up to 1.5 eV too narrow."], "caution": "Some of these results are doubtful; see the notes after them.", "values": {"magnetic_order": "antiferromagnetic", "kind_of_order_is_decided_in_this_method": false, "net_moment_μB_per_formula_unit": 0.0, "site_moments_μB": {"Fe": [3.52, -3.52], "Cl2": [0.03, -0.03], "Cl3": [0.04, -0.04]}, "with_spin_orbit": {"sizes_of_spin_moments_μB": {"Fe": 3.51}}, "without_it_on_the_same_k_points": {"sizes_of_spin_moments_μB": {"Fe": 3.52}}, "list_of_orders": [{"order": "spins opposed in none of the Fe–Fe pairs at 5.40 Å and all at 6.42 Å", "energy_meV_per_magnetic_atom": -0.2}, {"order": "spins opposed in half of the Fe–Fe pairs at 5.40 Å and half at 6.42 Å", "energy_meV_per_magnetic_atom": -0.2}, {"order": "spins opposed in none of the Fe–Fe pairs at 5.40 Å and half at 6.42 Å", "energy_meV_per_magnetic_atom": -0.2}, {"order": "spins opposed in all of the Fe–Fe pairs at 5.40 Å and half at 6.42 Å", "energy_meV_per_magnetic_atom": -0.2}, {"order": "the ground state's order (spins opposed in all of the Fe–Fe pairs at 5.40 Å and all at 6.42 Å)", "energy_meV_per_magnetic_atom": -0.1}, {"order": "parallel spins", "energy_meV_per_magnetic_atom": 0}]}, "structure": {"cell": {"a": 8.68, "b": 11.884, "c": 9.567, "beta": 111.66}, "sites": [["Tl", "4e", 0, 0.3455, 0.25], ["Ca", "4a", 0, 0, 0], ["Fe", "4e", 0, 0.6799, 0.25], ["Cl", "4e", 0, 0.0904, 0.25], ["Cl", "8f", 0.1187, 0.2089, 0.6166], ["Cl", "8f", 0.1783, 0.4288, 0.9464]], "relaxed_in": "r²SCAN+U+rVV10 (U = 2.5 eV on Fe)", "starting_structure": "a calculated one from the Alexandria database"}, "ground_state": {"method": "r²SCAN+U+rVV10", "program": "dft", "energy_above_hull_meV_per_atom": 65}, "notes_on_the_results": {"notes": ["By their coarse meshes of k-points, the list's energies can be several meV off.", "The lowest orders that were compared lie within 1 meV per magnetic atom of each other, so in this method the crystal would order only below about 10 K, if at all, unless other pairs of spins couple more strongly.", "The magnetic order is undecided, since the lowest states are too close to rank with confidence. One of them has a net moment of 4.0 μB per formula unit, and the values are for another. Spins are opposed in all of the Fe–Fe pairs at 5.40 Å and in all at 6.42 Å. The spins form alternating (001) layers, 4.4 Å apart.", "This is the lowest state found from 11 collinear starts. The list's distances and energies, per Fe, are from rougher runs with fewer k-points, on the structure relaxed from parallel spins. With the full k-points, and relaxed only where that promised a gain, this state lies 0.1 meV per Fe below parallel spins. Relaxing this order promised next to no gain, so its structure is the one to which the parallel start relaxed. The order that is lowest in the list has no final run to set against this one, so the pattern of the opposed spins is in doubt. The gap depends on the order: in r²SCAN+U+rVV10 and on the same k-points, another state, with a net moment of 4.0 μB per formula unit, has a gap that is 0.08 eV narrower. The list leaves out further states, from −0.2 up.", "The electrons with a U may settle in several states, and this is the lowest that a search found in this cell."]}}